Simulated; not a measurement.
{"formula": "Nd3FeO6", "space_group": "Cmc2_1", "property": "lattice thermal conductivity", "of": {"temperature_K": 300}, "method": {"name": "the phonons' Boltzmann equation with three-phonon, four-phonon and isotope scattering but none by spins, and wave-like tunnelling between branches, on forces from r²SCAN+U", "program": "Our DFT code, phono3py 4.13 and FourPhonon 1.3, with our own scripts for the force constants", "known_error": "In our test of r²SCAN near 300 K on 44 crystals that are bonded in three dimensions, it lay typically 13% above single crystals' measured values and 50% above polycrystals', and one in ten was off by a factor of 2. None of those was a metal or a magnet, or held hydrogen."}, "notes": ["The crystal is taken as perfectly ordered, and any mixing of its elements on one kind of site, as in a solid solution, would usually lower the conductivity, and greatly if their masses differ widely.", "The conductivity is a mean over directions, for the perfect lattice as it is at 0 K, whether or not that survives to this temperature.", "The force constants were fitted to the forces in 70 randomly displaced supercells, with Born charges found by perturbation theory in our DFT code with PBEsol+U, on the crystal as relaxed in that, with a U of 3.5 eV on Fe.", "The forces are those of the ferromagnetic state that was calculated, at 0 K. Heat that the spins carry is left out, and so is their scattering of phonons. That scattering would lower the lattice's part, above all where the spins are disordered. In our test at 300 K, MnF₂, MnO and MnTe, and NiO and Fe₂O₃ with a U, came out at 0.7 to 1.4 times their measured conductivities, but Cr₂O₃ at 3.4 times.", "The strongest bonds set the cubic forces' share, which says little of a loosely held atom.", "The carriers' medians are weighted by the heat that each mode carries, and that of the free path needn't be the product of the other two. These medians follow whichever modes still carry the heat, so more scattering can raise them.", "Branches are counted from the lowest at each wavevector.", "The phonons' mesh has 270 wavevectors, and a listed mode's share of the heat is that of all its equivalent wavevectors together. The modes nearest Γ also stand for the longer waves that the mesh misses, so their shares, and those of the lowest frequencies, depend on the mesh.", "Tunnelling between branches is in the conductivity, and is left out of the shares of the heat and of the medians.", "The 4f levels of Nd, which scatter phonons and hold heat in a real crystal, are left out.", "An element's sites are numbered in the order in which the structure lists them.", "The heat capacity and the diffusivity too are the vibrations' alone.", "Wavevectors q are in the reciprocal axes of the conventional cell.", "Our tests of these vibrations against measurement had no crystal with a partly filled 4f shell in the core.", "The remaining notes are on the crystal's structure and ground state.", "Nd is calculated as trivalent, with its 4f electrons held in the core, so their moment and levels are left out. Its PAW file is pslibrary's, regenerated with an added f projector that was set by agreement with VASP.", "In our tests on oxides, the gap in r²SCAN with a U missed measured ones by 0.5 eV on average, and was about as often too wide as too narrow.", "r²SCAN+U can choose the wrong magnetic order, or give one to a crystal that really has none."], "structure": {"cell": {"a": 9.221, "b": 11.562, "c": 5.634}, "sites": [["Nd", "4a", 0, 0.104, 0], ["Nd", "8b", 0.1926, 0.394, 0.0438], ["Fe", "4a", 0, 0.3082, 0.5759], ["O", "4a", 0, 0.2842, 0.2442], ["O", "4a", 0, 0.4586, 0.7152], ["O", "8b", 0.1544, 0.2393, 0.7469], ["O", "8b", 0.1598, 0.0132, 0.2731]], "relaxed_in": "r²SCAN+U (U = 2.5 eV on Fe)", "starting_structure": "a calculated one from the Materials Project"}, "values": {"conductivity_W_per_m_K": 4.4, "conductivity_by_axis_W_per_m_K": {"a": 4.1, "b": 3.6, "c": 5.5}, "isotopically_pure_conductivity_W_per_m_K": 4.4, "conductivity_in_100_nm_grains_W_per_m_K": 2.8, "conductivity_by_axis_within_one_100_nm_grain_W_per_m_K": {"a": 2.6, "b": 2.3, "c": 3.4}, "frequency_below_which_heat_is_carried_in_100_nm_grains_cm-1": {"50%": 61, "90%": 184}, "percent_of_heat_by_the_lowest_three_branches_in_100_nm_grains": 65, "lattice_thermal_diffusivity_mm2_per_s": 2.0, "isochoric_heat_capacity_MJ_per_m3_K": 2.25, "heat_carriers": {"median_free_path_nm": 63, "median_speed_km_per_s": 2.7, "median_lifetime_ps": 17, "percent_of_heat_capacity_that_carries_half_the_heat": 0.47}, "frequency_below_which_heat_is_carried_cm-1": {"50%": 49, "90%": 137}, "percent_of_heat_by_frequency_cm-1": {"0 to 50": 50, "50 to 75": 25, "75 to 100": 9, "100 to 125": 4, "125 to 150": 4, "150 to 175": 2, "175 to 200": 1, "200 to 225": 1, "over 225": 4}, "percent_of_heat_by_branch": {"1": 20, "2": 33, "3": 25, "4": 5, "5": 1, "6": 1, "7 to 60": 15}, "modes_that_carry_the_most_heat": [{"branch": 3, "at": "q = (0, 0, 1/9)", "equivalent_wavevectors": 2, "frequency_cm-1": 42, "speed_km_per_s": 6.2, "lifetime_ps": 46, "percent_of_heat": 6.4}, {"branch": 2, "at": "q = (1/5, 0, 1/9)", "equivalent_wavevectors": 4, "frequency_cm-1": 32, "speed_km_per_s": 3.2, "lifetime_ps": 64, "percent_of_heat": 4.8}, {"branch": 3, "at": "q = (1/5, 0, 0)", "equivalent_wavevectors": 2, "frequency_cm-1": 42, "speed_km_per_s": 5.6, "lifetime_ps": 32, "percent_of_heat": 4.2}, {"branch": 2, "at": "q = (1/5, 1/3, 0)", "equivalent_wavevectors": 4, "frequency_cm-1": 37, "speed_km_per_s": 3.0, "lifetime_ps": 48, "percent_of_heat": 3.9}, {"branch": 1, "at": "q = (1/5, 1/3, 1/9)", "equivalent_wavevectors": 8, "frequency_cm-1": 40, "speed_km_per_s": 2.8, "lifetime_ps": 25, "percent_of_heat": 3.0}, {"branch": 2, "at": "q = (0, 1/3, 1/9)", "equivalent_wavevectors": 4, "frequency_cm-1": 37, "speed_km_per_s": 3.1, "lifetime_ps": 34, "percent_of_heat": 3.0}, {"branch": 3, "at": "q = (0, 1/3, 0)", "equivalent_wavevectors": 2, "frequency_cm-1": 54, "speed_km_per_s": 5.4, "lifetime_ps": 17, "percent_of_heat": 3.0}, {"branch": 3, "at": "q = (1/5, 0, 1/9)", "equivalent_wavevectors": 4, "frequency_cm-1": 54, "speed_km_per_s": 5.2, "lifetime_ps": 15, "percent_of_heat": 2.9}], "heat_capacity_weighted_anharmonic_linewidth_percent_of_frequency": 2.2, "cubic_forces_at_classical_thermal_displacements_percent_of_harmonic": 17, "four_phonon_percent_of_heat_carrying_phonons_scattering": 5, "tunnelling_percent_of_conductivity": 8}, "ground_state": {"method": "r²SCAN+U", "program": "our DFT code", "energy_above_hull_meV_per_atom": 9, "magnetic_order_without_4f_moments": "ferromagnetic"}, "notes_on_the_results": {"notes": ["The conductivity would be 5% higher without four-phonon scattering, and unchanged in the relaxation-time approximation.", "Our own correction for the longest sound waves, which phono3py's mesh samples poorly, gives 17% of the conductivity.", "The grains' walls are taken to scatter every phonon. The conductivity in grains includes 0.36 W/(m K) of tunnelling, which was calculated again with the walls' scattering added to the modes' widths. The values by axis within one grain include tunnelling.", "Tunnelling isn't calculated again for the mean values without four-phonon scattering and with one isotope of each element, but is held at 0.36 W/(m K).", "By the fitted force constants, the lowest optical mode at Γ is 73 cm⁻¹, with 84% of its kinetic energy on Nd (64% on Nd2 and 19% on Nd1); and the lowest mode of the waves that double the cell, at q = (1/2, 1/2, 0), is 58 cm⁻¹, with 82% of its kinetic energy on Nd (47% on Nd2 and 35% on Nd1) and 11% on O. A mode can be low because its atoms are heavy, so these shares needn't show which atom is held most loosely.", "A separate calculation of its harmonic spectrum, by frozen waves, found no imaginary mode at its own wavevectors."]}, "run_times": {"this_property": ["Drawing of randomly displaced supercells: 3 s on 4 vCPUs (Intel Xeon).", "Our DFT code, r²SCAN+U single point, 41 runs (spin-polarised): from 30 s (60 atoms, 4 k-points) to 6.3 min (100 atoms, 6 k-points) on 4 vCPUs, summing to 81 min.", "Our DFT code, r²SCAN+U single point, 29 runs (spin-polarised): from 12 s (60 atoms, 4 k-points) to 68 s (100 atoms, 6 k-points) on 16 vCPUs, summing to 15 min.", "Our DFT code, r²SCAN+U single point, 4 runs (100 atoms, spin-polarised): from 4 s (4 k-points) to 4 s (6 k-points) on one H100 GPU, summing to 16 s.", "Our DFT code, PBEsol+U single point, 2 runs (20 atoms, spin-polarised): 29 s (36 k-points) and 56 s (128 k-points) on 4 vCPUs (Intel Xeon 6975P-C).", "Our DFT code, PBEsol+U relaxation (20 atoms, 36 k-points, spin-polarised, 7 steps): 5.0 min on 4 vCPUs (Intel Xeon Platinum 8375C).", "Our DFT code, PBEsol+U single point with band energies, 2 runs (20 atoms, 128 k-points, spin-polarised): 53 s (bands at 21 k-points) and 1.9 min (bands at 56 k-points) on 4 vCPUs.", "Our DFT code, PBEsol+U DFPT permittivity and Born charges with their ground state (20 atoms, 54 k-points, spin-polarised): 3.3 min on 16 vCPUs (AMD EPYC).", "phono3py and FourPhonon, phonon Boltzmann transport with three-phonon scattering and randomly sampled four-phonon processes, after a fit of force constants to given forces (20 atoms, 270 three-phonon q-points): 4.9 min on 16 vCPUs (Intel Xeon).", "Together these used 12 vCPU-hours and 16 s of an H100."]}}